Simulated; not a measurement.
{"series": "Responses to fields and strains: ZrO2 with 2n La on cation sites and n anion vacancies, in a cell of 32 formula units, as a (111) film at +2% strain", "what_changes": "the number n", "about": "These values are gathered from the members' own records, and the series may have further members that aren't given here. A pair of members is compared in the methods that have both. The methods disagree on it if two put it in opposite orders, each by more than any stated margin, and it's otherwise too close to tell if one is within that margin. Signs are counted likewise. A percentage is null where the mean size is within the margin. Agreement between methods doesn't show that they're right.", "quantities": [{"quantity": "the polar phase's static permittivity normal to the film", "methods_and_checks": ["DFT, for one domain at 0 K, from structures that the learned potential PET-MAD proposed. Each functional has its own relaxations. Against measurements, the static permittivity of stress-free cells in r²SCAN+rVV10 had errors of −31 to +145% (8 values) in HfO2 and its alloys and −11 to +27% (6 values) in ZrO2 and its alloys."], "members": [{"member": "n = 0 (Zr32O64)", "r²SCAN+rVV10": 26.5, "r²SCAN": 27.6, "PBEsol": 27.9, "LDA": 25.9}, {"member": "n = 1 (Zr30La2O63)", "r²SCAN+rVV10": 29.6, "r²SCAN": 31.0, "PBEsol": 31.3, "LDA": 29.1}, {"member": "n = 2 (Zr28La4O62)", "note": "No value in r²SCAN+rVV10. It relaxed to a structure nearer to the tetragonal phase."}], "agreement": {"margin": 0.3, "all methods": {"on_each_member's_sign": {"agree": 2, "disagree": 0}, "on_each_pair's_order": {"agree": 1, "disagree": 0}}, "r²SCAN against r²SCAN+rVV10": {"on_each_member's_sign": {"agree": 2, "disagree": 0}, "on_each_pair's_order": {"agree": 1, "disagree": 0}, "mean_difference": 1.25, "mean_absolute_difference_as_percent_of_the_mean_size": 4.5, "mean_absolute_difference_in_changes_between_members_as_percent_of_their_mean_size": 9.7}, "PBEsol against r²SCAN+rVV10": {"on_each_member's_sign": {"agree": 2, "disagree": 0}, "on_each_pair's_order": {"agree": 1, "disagree": 0}, "mean_difference": 1.55, "mean_absolute_difference_as_percent_of_the_mean_size": 5.5, "mean_absolute_difference_in_changes_between_members_as_percent_of_their_mean_size": 9.7}, "LDA against r²SCAN+rVV10": {"on_each_member's_sign": {"agree": 2, "disagree": 0}, "on_each_pair's_order": {"agree": 1, "disagree": 0}, "mean_difference": -0.55, "mean_absolute_difference_as_percent_of_the_mean_size": 2.0, "mean_absolute_difference_in_changes_between_members_as_percent_of_their_mean_size": 3.2}}}, {"quantity": "the polar phase's e33, in C/m²", "methods_and_checks": ["DFT, for one domain at 0 K, from structures that the learned potential PET-MAD proposed. Each functional has its own relaxations. Signs are for an axis along the polarisation, as counted from the fluorite structure. This quantity wasn't checked against measurements in HfO2 or ZrO2."], "members": [{"member": "n = 0 (Zr32O64)", "r²SCAN+rVV10": -1.62, "r²SCAN": -1.57, "PBEsol": -1.53, "LDA": -1.61}, {"member": "n = 1 (Zr30La2O63)", "r²SCAN+rVV10": -1.74, "r²SCAN": -1.83, "PBEsol": -1.69, "LDA": -1.7}, {"member": "n = 2 (Zr28La4O62)", "note": "No value in r²SCAN+rVV10. It relaxed to a structure nearer to the tetragonal phase."}], "agreement": {"margin": 0.015, "all methods": {"on_each_member's_sign": {"agree": 2, "disagree": 0}, "on_each_pair's_order": {"agree": 1, "disagree": 0}}, "r²SCAN against r²SCAN+rVV10": {"on_each_member's_sign": {"agree": 2, "disagree": 0}, "on_each_pair's_order": {"agree": 1, "disagree": 0}, "mean_difference": -0.02, "mean_absolute_difference_as_percent_of_the_mean_size": 4.2, "mean_absolute_difference_in_changes_between_members_as_percent_of_their_mean_size": 116.7}, "PBEsol against r²SCAN+rVV10": {"on_each_member's_sign": {"agree": 2, "disagree": 0}, "on_each_pair's_order": {"agree": 1, "disagree": 0}, "mean_difference": 0.07, "mean_absolute_difference_as_percent_of_the_mean_size": 4.2, "mean_absolute_difference_in_changes_between_members_as_percent_of_their_mean_size": 33.3}, "LDA against r²SCAN+rVV10": {"on_each_member's_sign": {"agree": 2, "disagree": 0}, "on_each_pair's_order": {"agree": 1, "disagree": 0}, "mean_difference": 0.025, "mean_absolute_difference_as_percent_of_the_mean_size": 1.5, "mean_absolute_difference_in_changes_between_members_as_percent_of_their_mean_size": 25.0}}}, {"quantity": "the polar phase's d33 with its plane clamped, in pm/V", "methods_and_checks": ["DFT, for one domain at 0 K, from structures that the learned potential PET-MAD proposed. Each functional has its own relaxations. Signs are for an axis along the polarisation, as counted from the fluorite structure. This quantity wasn't checked against measurements in HfO2 or ZrO2."], "members": [{"member": "n = 0 (Zr32O64)", "r²SCAN+rVV10": -1.13, "r²SCAN": -1.21, "PBEsol": -0.85, "LDA": -0.52}, {"member": "n = 1 (Zr30La2O63)", "r²SCAN+rVV10": -1.47, "r²SCAN": -1.03, "PBEsol": -0.4, "LDA": -0.08}, {"member": "n = 2 (Zr28La4O62)", "note": "No value in r²SCAN+rVV10. It relaxed to a structure nearer to the tetragonal phase."}], "agreement": {"margin": 0.05, "all methods": {"on_each_member's_sign": {"agree": 2, "disagree": 0}, "on_each_pair's_order": {"agree": 0, "disagree": 1}}, "r²SCAN against r²SCAN+rVV10": {"on_each_member's_sign": {"agree": 2, "disagree": 0}, "on_each_pair's_order": {"agree": 0, "disagree": 1}, "mean_difference": 0.18, "mean_absolute_difference_as_percent_of_the_mean_size": 20.0, "mean_absolute_difference_in_changes_between_members_as_percent_of_their_mean_size": 152.9}, "PBEsol against r²SCAN+rVV10": {"on_each_member's_sign": {"agree": 2, "disagree": 0}, "on_each_pair's_order": {"agree": 0, "disagree": 1}, "mean_difference": 0.675, "mean_absolute_difference_as_percent_of_the_mean_size": 51.9, "mean_absolute_difference_in_changes_between_members_as_percent_of_their_mean_size": 232.4}, "LDA against r²SCAN+rVV10": {"on_each_member's_sign": {"agree": 2, "disagree": 0}, "on_each_pair's_order": {"agree": 0, "disagree": 1}, "mean_difference": 1.0, "mean_absolute_difference_as_percent_of_the_mean_size": 76.9, "mean_absolute_difference_in_changes_between_members_as_percent_of_their_mean_size": 229.4}}}, {"quantity": "the tetragonal phase's static permittivity normal to the film, with its fourfold axis at about 55° to the film's normal", "methods_and_checks": ["DFT, for one domain at 0 K, from structures that the learned potential PET-MAD proposed. Each functional has its own relaxations. Against measurements, the static permittivity of stress-free cells in r²SCAN+rVV10 had errors of −31 to +145% (8 values) in HfO2 and its alloys and −11 to +27% (6 values) in ZrO2 and its alloys."], "members": [{"member": "n = 0 (Zr32O64)", "r²SCAN+rVV10": 32.8, "r²SCAN": 33.8, "PBEsol": 34.2, "LDA": 31.1}, {"member": "n = 1 (Zr30La2O63)", "note": "In every method the tetragonal cell has distorted with the cell's own period, and only 30 to 42% of the Hf and Zr that could have eight bonds keep them. That can halve its permittivity.", "r²SCAN+rVV10": 29.0, "r²SCAN": 29.4, "PBEsol": 29.9, "LDA": 27.9}, {"member": "n = 2 (Zr28La4O62)", "note": "In every method the tetragonal cell has distorted with the cell's own period, and only 19 to 43% of the Hf and Zr that could have eight bonds keep them. That can halve its permittivity.", "r²SCAN+rVV10": 27.6, "r²SCAN": 26.0, "PBEsol": 26.2, "LDA": 27.8}], "agreement": {"margin": 0.3, "all methods": {"on_each_member's_sign": {"agree": 3, "disagree": 0}, "on_each_pair's_order": {"agree": 2, "disagree": 0, "too_close_to_tell": 1}}, "r²SCAN against r²SCAN+rVV10": {"on_each_member's_sign": {"agree": 3, "disagree": 0}, "on_each_pair's_order": {"agree": 3, "disagree": 0}, "mean_difference": -0.0667, "mean_absolute_difference_as_percent_of_the_mean_size": 3.4, "mean_absolute_difference_in_changes_between_members_as_percent_of_their_mean_size": 50.0}, "PBEsol against r²SCAN+rVV10": {"on_each_member's_sign": {"agree": 3, "disagree": 0}, "on_each_pair's_order": {"agree": 3, "disagree": 0}, "mean_difference": 0.3, "mean_absolute_difference_as_percent_of_the_mean_size": 4.1, "mean_absolute_difference_in_changes_between_members_as_percent_of_their_mean_size": 53.8}, "LDA against r²SCAN+rVV10": {"on_each_member's_sign": {"agree": 3, "disagree": 0}, "on_each_pair's_order": {"agree": 2, "disagree": 0, "too_close_to_tell": 1}, "mean_difference": -0.867, "mean_absolute_difference_as_percent_of_the_mean_size": 3.4, "mean_absolute_difference_in_changes_between_members_as_percent_of_their_mean_size": 36.5}}}, {"quantity": "the monoclinic phase's static permittivity normal to the film, with its long axis (when stress-free) at about 55° to the film's normal, its twofold axis at about 55° to the film's normal and the normal within its obtuse angle", "methods_and_checks": ["DFT, for one domain at 0 K, from structures that the learned potential PET-MAD proposed. Each functional has its own relaxations. Against measurements, the static permittivity of stress-free cells in r²SCAN+rVV10 had errors of −31 to +145% (8 values) in HfO2 and its alloys and −11 to +27% (6 values) in ZrO2 and its alloys."], "members": [{"member": "n = 0 (Zr32O64)", "r²SCAN+rVV10": 22.0, "r²SCAN": 22.4, "PBEsol": 22.8, "LDA": 21.4}, {"member": "n = 1 (Zr30La2O63)", "r²SCAN+rVV10": 22.6, "r²SCAN": 23.0, "PBEsol": 23.3, "LDA": 21.8}, {"member": "n = 2 (Zr28La4O62)", "r²SCAN+rVV10": 22.8, "r²SCAN": 23.2, "PBEsol": 23.5, "LDA": 22.0}], "agreement": {"margin": 0.2, "all methods": {"on_each_member's_sign": {"agree": 3, "disagree": 0}, "on_each_pair's_order": {"agree": 2, "disagree": 0, "too_close_to_tell": 1}}, "r²SCAN against r²SCAN+rVV10": {"on_each_member's_sign": {"agree": 3, "disagree": 0}, "on_each_pair's_order": {"agree": 2, "disagree": 0, "too_close_to_tell": 1}, "mean_difference": 0.4, "mean_absolute_difference_as_percent_of_the_mean_size": 1.8, "mean_absolute_difference_in_changes_between_members_as_percent_of_their_mean_size": 0.0}, "PBEsol against r²SCAN+rVV10": {"on_each_member's_sign": {"agree": 3, "disagree": 0}, "on_each_pair's_order": {"agree": 2, "disagree": 0, "too_close_to_tell": 1}, "mean_difference": 0.733, "mean_absolute_difference_as_percent_of_the_mean_size": 3.3, "mean_absolute_difference_in_changes_between_members_as_percent_of_their_mean_size": 12.5}, "LDA against r²SCAN+rVV10": {"on_each_member's_sign": {"agree": 3, "disagree": 0}, "on_each_pair's_order": {"agree": 2, "disagree": 0, "too_close_to_tell": 1}, "mean_difference": -0.733, "mean_absolute_difference_as_percent_of_the_mean_size": 3.3, "mean_absolute_difference_in_changes_between_members_as_percent_of_their_mean_size": 25.0}}}]}